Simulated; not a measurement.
{"formula": "Rb2ZrF6", "space_group": "P-3m1", "property": "elastic stiffness", "method": {"name": "r²SCAN, from the stresses under strains of about 1% with the atoms relaxed, at 0 K", "program": "dft", "known_error": "In our tests of r²SCAN on semiconductors and insulators without moments, the bulk modulus was typically 6% from the measured one (167 crystals), and the shear modulus 4%, mostly too high (57)."}, "notes": ["The constants are the independent ones, in Voigt's notation, with x along a and y in the plane of a and b.", "The first three moduli are a polycrystal's, as Hill's means of Reuss's and Voigt's bounds, and they give the sound speeds and the Debye temperature. The hydrostatic bulk modulus is a single crystal's, in the limit of zero pressure. The minimum conductivity is Cahill's estimate of what vibrations alone would carry in the same solid fully disordered, at high temperature, and isn't the crystal's.", "An elastically stable crystal can still have unstable vibrations.", "The remaining notes are on the crystal's structure and ground state.", "The gap of a halide in r²SCAN is typically 25 to 35% too narrow, by our tests."], "structure": {"cell": {"a": 6.124, "c": 4.766}, "sites": [["Rb", "2d", "1/3", "2/3", 0.3019], ["Zr", "1a", 0, 0, 0], ["F", "6i", 0.1592, 0.8408, 0.7691]], "relaxed_in": "r²SCAN", "starting_structure": "a measured one from the Crystallography Open Database"}, "values": {"bulk_modulus_GPa": 28.1, "shear_modulus_GPa": 14.9, "young_modulus_GPa": 38.0, "poisson_ratio": 0.27, "elastically_stable": true, "elastic_constants_GPa": {"C11": 50.3, "C12": 20.0, "C13": 18.5, "C33": 40.3, "C44": 16.1, "C14": -1.9}, "density_g_per_cm3": 4.04, "hydrostatic_bulk_modulus_GPa": 27.9, "bulk_modulus_bounds_GPa": [27.9, 28.3], "shear_modulus_bounds_GPa": [14.7, 15.1], "universal_anisotropy_index": 0.13, "bulk_over_shear_modulus": 1.89, "young_moduli_along_x_y_z_GPa": [38.3, 38.3, 30.6], "linear_compressibilities_along_x_y_z_per_TPa": [10.1, 10.1, 15.5], "longitudinal_sound_speed_km_per_s": 3.45, "transverse_sound_speed_km_per_s": 1.92, "mean_sound_speed_km_per_s": 2.14, "debye_temperature_K": 247, "minimum_lattice_thermal_conductivity_W_per_m_K": 0.61}, "ground_state": {"method": "r²SCAN", "program": "dft", "energy_above_hull_meV_per_atom": 0, "magnetic_order": "none"}, "run_times": {"this_property": ["r²SCAN relaxation in a fixed cell for the elastic constants, 4 runs (9 atoms, 150 k-points): from 5 s (3 steps) to 12 s (4 steps) on 16 vCPUs (AMD EPYC), summing to 34 s.", "r²SCAN relaxation in a fixed cell for the elastic constants (9 atoms, 150 k-points, 2 steps): 12 s on 4 vCPUs (AMD EPYC).", "Together these used 9.9 vCPU-minutes."]}}